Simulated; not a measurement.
{"formula": "C16H8Br2N2", "space_group": "Cc", "property": "effective masses", "method": {"name": "r²SCAN+rVV10 without spin–orbit coupling or phonons, as the bare bands' conductivity masses, averaged over each edge's carriers at 300 K", "program": "The DFT code and BoltzTraP2 26.3.1"}, "notes": ["A carrier's mass is the harmonic mean over directions.", "The distance to the next band is the least at one k-point, among the states within 0.1 eV of the edge.", "A density-of-states mass gives the effective density of states at 300 K, and can lie under the conductivity mass where a band isn't parabolic.", "Values are capped at 50 mₑ. A heavier mass is only rough, and the interpolation's noise can make it far too light.", "Coordinates of k are in the reciprocal axes of the conventional cell.", "The remaining notes are on the crystal's structure and ground state.", "In a crystal of molecules, the gap in r²SCAN+rVV10 was typically 35 to 45% narrower than by G₀W₀ in our tests."], "values": {"electron_mass_mₑ": 20, "electron_masses_by_direction_mₑ": {"at 9° from [10−1]": 13, "along b": 18, "at 18° from [101]": "over 50"}, "electron_density_of_states_mass_mₑ": 17, "effective_density_of_conduction_states_at_300_K_per_cm3": 1.7e+21, "conduction_bottom_at": "near k = (0.43, 0.33, −0.4)", "distance_to_the_next_conduction_band_eV": 0.0, "hole_mass_mₑ": 8.3, "hole_masses_by_direction_mₑ": {"at 2° from c": 4.7, "along b": 12, "at 2° from the normal to the bc plane": 16}, "hole_density_of_states_mass_mₑ": 8.2, "effective_density_of_valence_states_at_300_K_per_cm3": 5.8e+20, "valence_top_at": "near k = (0, 0.7, 0)", "distance_to_the_next_valence_band_eV": 0.04}, "structure": {"cell": {"a": 13.665, "b": 11.855, "c": 8.393, "beta": 102.24}, "sites": [["C", "4a", 0, -0.0005, 0], ["C", "4a", 0.013, 0.3184, 0.9817], ["C", "4a", 0.0348, 0.1059, 0.974], ["C", "4a", 0.0747, 0.3603, 0.8917], ["C", "4a", 0.199, 0.2272, 0.2971], ["C", "4a", 0.2713, 0.2425, 0.1999], ["C", "4a", 0.285, 0.0366, 0.1627], ["C", "4a", 0.3032, 0.3512, 0.1741], ["C", "4a", 0.3117, 0.1489, 0.1325], ["C", "4a", 0.3644, 0.4186, 0.6008], ["C", "4a", 0.3754, 0.3703, 0.0815], ["C", "4a", 0.3819, 0.168, 0.0366], ["C", "4a", 0.4002, 0.3121, 0.5777], ["C", "4a", 0.4127, 0.2762, 0.0115], ["C", "4a", 0.4126, 0.4844, 0.06], ["C", "4a", 0.4847, 0.297, 0.5091], ["H", "4a", 0.043, 0.0723, 0.4741], ["H", "4a", 0.1021, 0.1123, 0.9265], ["H", "4a", 0.2723, 0.4203, 0.232], ["H", "4a", 0.2971, 0.4252, 0.649], ["H", "4a", 0.3609, 0.2387, 0.6098], ["H", "4a", 0.4125, 0.0971, 0.9822], ["H", "4a", 0.4675, 0.287, 0.9367], ["H", "4a", 0.476, 0.1183, 0.542], ["N", "4a", 0.1392, 0.2165, 0.375], ["N", "4a", 0.267, 0.0567, 0.6862], ["Br", "4a", 0.0927, 0.4813, 0.382], ["Br", "4a", 0.1468, 0.2787, 0.764]], "relaxed_in": "r²SCAN+rVV10", "starting_structure": "a measured one from the Crystallography Open Database"}, "ground_state": {"method": "r²SCAN+rVV10", "program": "dft", "energy_above_hull_meV_per_atom": 397, "magnetic_order": "none"}, "notes_on_the_results": {"notes": ["Electrons, whose edge lies at a point near k = (0.43, 0.33, −0.4): 13.1 mₑ at 9° from [10−1], 17.9 along b and 58 at 18° from [101], with a harmonic mean of 20.1. Their density-of-states mass, with all bands and valleys, is 16.6 mₑ. At the edge's own wavevector, the next band lies 0.05 eV higher. Among the states within 0.1 eV of the edge, that vertical distance falls to zero."], "on_the_method": {"known_error": "We have no test on crystals of molecules or on bands as narrow as its electrons' and holes', whose masses depend strongly on the functional, and whose real carriers often hop as small polarons."}}, "run_times": {"this_property": ["r²SCAN+rVV10 single point with band energies, 6 runs (56 atoms, 18 k-points): from 13 s (bands at 2 k-points) to 2.3 min (bands at 320 k-points) on 16 vCPUs (Intel Xeon), summing to 8.3 min.", "BoltzTraP2, band interpolation and Boltzmann transport (56 atoms, 4 bands, 277 irreducible k-points): 3 s on 4 vCPUs (AMD EPYC).", "Together these used 2.2 vCPU-hours."]}}